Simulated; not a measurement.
{"formula": "MnPu2N2Te2", "space_group": "C2/m", "property": "magnetic ground state among collinear orders", "method": {"name": "r²SCAN", "program": "dft", "known_error": "On compounds of Ce, Yb and the actinides in our tests, it told rightly whether a magnet has a net moment or is an antiferromagnet in 29 of 41, and gave moments to 30 of 43 that have no magnetic order."}, "notes": ["The moments are spins alone, and a site's is that within a sphere whose radius is about 0.4 of its atom's shortest bond.", "The values with spin–orbit coupling rest on a further run, with no atom moved and the spins started along c. All the others leave it out. A small change in an actinide's spin doesn't show that the coupling matters little.", "The polarisation is averaged over about 0.1 eV.", "A partly filled 5f shell has several states in r²SCAN, and a calculation can end in one that is up to 0.1 eV per atom above the lowest, with another gap and another ranking of the magnetic orders. In our tests, r²SCAN's volumes for metals with moments on plutonium ran from 6% too small to 10% too large.", "The moments on plutonium are the spins alone, without the orbital moment, which opposes the spin and is usually as large or larger. The real moments on plutonium, and their order, may be quite different, and in many such metals they vanish.", "The fillings of the 5f orbitals in these states weren't compared, so some of the difference between them may not be a coupling of the spins.", "r²SCAN can give a metal moments that are too large, or that the real one lacks, and can choose the wrong order."], "caution": "Some of these results are doubtful; see the notes after them.", "values": {"magnetic_order": "ferromagnetic", "kind_of_order_is_decided_in_this_method": true, "net_moment_μB_per_formula_unit": 13.0, "magnetisation_T": 1.06, "site_moments_μB": {"Mn": 3.51, "Pu": 3.93, "N": -0.2, "Te": -0.11}, "spin_polarisation_at_fermi_level_percent": 100, "whole_band_gap_of_the_insulating_spin_eV": 1.13, "with_spin_orbit": {"sizes_of_spin_moments_μB": {"Mn": 3.53, "Pu": 3.73, "N": 0.17}, "net_spin_moment_μB_per_formula_unit": 12.7}, "without_it_on_the_same_k_points": {"sizes_of_spin_moments_μB": {"Mn": 3.51, "Pu": 3.93, "N": 0.2}, "net_spin_moment_μB_per_formula_unit": 13.0}, "list_of_orders": [{"order": "parallel spins", "energy_meV_per_magnetic_atom": 0}, {"order": "spins opposed in none of the Mn–Pu pairs at 3.43 Å, none of the Pu–Pu pairs at 3.50 Å, all at 4.17 Å, none at 6.04 Å and all of the Mn–Pu pairs at 6.41 Å", "energy_meV_per_magnetic_atom": 49}, {"order": "spins opposed in none of the Mn–Pu pairs at 3.43 Å, 1/4 of the Pu–Pu pairs at 3.50 Å, half at 4.17 Å, 1/4 at 6.04 Å and half of the Mn–Pu pairs at 6.41 Å", "energy_meV_per_magnetic_atom": 58}, {"order": "Mn opposed to Pu (spins opposed in all of the Mn–Pu pairs at 3.43 Å, none of the Pu–Pu pairs at 3.50 Å, none at 4.17 Å, none at 6.04 Å and all of the Mn–Pu pairs at 6.41 Å)", "energy_meV_per_magnetic_atom": 107}]}, "structure": {"cell": {"a": 11.431, "b": 3.899, "c": 7.612, "beta": 122.35}, "sites": [["Mn", "2a", 0, 0, 0], ["Pu", "4i", 0.1931, 0, 0.7771], ["N", "4i", 0.1926, 0, 0.0695], ["Te", "4i", 0.4295, 0, 0.6631]], "relaxed_in": "r²SCAN", "starting_structure": "a calculated one from the Alexandria database"}, "ground_state": {"method": "r²SCAN", "program": "dft", "energy_above_hull_meV_per_atom": 0}, "notes_on_the_results": {"notes": ["By their coarse meshes of k-points, the list's energies can be several meV off.", "The pairs that Te bridges at over 140° are Mn–Te–Pu at 6.41 Å (171°).", "This is the lowest state found from 13 collinear starts. The list's distances and energies, per Mn or Pu atom, are from rougher runs with fewer k-points, on the structure relaxed from parallel spins. With the two compared states relaxed and with the full k-points, the best other state lies 45 meV per Mn or Pu atom higher. The list leaves out further states, from +64 up.", "It is a half-metal, with its gap in the minority spin. DFT can miss strong correlation in the 5f bands of plutonium, so the real states at the Fermi level may be quite different."]}}